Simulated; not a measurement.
{"formula": "Pd5PbP", "space_group": "P4/mmm", "property": "Bader charges", "method": {"name": "r²SCAN, with Bader's analysis of the density", "program": "our DFT code", "known_error": "In our tests on over 100 crystals, our DFT code's and VASP's mean charges of an element differed by 0.01 e in the median, and by about 0.3 e at most, in perchlorates, where our DFT code's match a calculation with all the electrons."}, "notes": ["Sites are numbered by element in the order of the structure's list, and are given only where an element's atoms differ by 0.05 e or more.", "A Bader charge is not an oxidation state: in a salt it's usually smaller, and in an alloy it also counts how the atoms share the space.", "Our own script averages the atoms' charges, and gives any maximum of the density on a bond between two like atoms of a non-metal or metalloid to those atoms.", "Electrons between the atoms, as in an electride, count as an atom's unless the density has a maximum there.", "The values leave out spin–orbit coupling."], "values": {"mean_charges_e": {"Pd": -0.13, "Pb": 0.59, "P": 0.04}, "charges_of_unlike_sites_e": {"Pd1": -0.29, "Pd2": -0.08}, "mean_basin_volumes_Å3": {"Pd": 16.4, "Pb": 18.2, "P": 12.6}}, "structure": {"cell": {"a": 3.974, "c": 7.144}, "sites": [["Pd", "1a", 0, 0, 0], ["Pd", "4i", 0, 0.5, 0.3054], ["Pb", "1c", 0.5, 0.5, 0], ["P", "1b", 0, 0, 0.5]], "relaxed_in": "r²SCAN", "starting_structure": "a calculated one, made by putting other elements into a structure from the Materials Project or the Crystallography Open Database and relaxing it with the learned potential PET-OMat"}, "ground_state": {"method": "r²SCAN", "program": "our DFT code", "energy_above_hull_meV_per_atom": 0, "magnetic_order": "none"}, "run_times": {"this_property": ["Our DFT code, r²SCAN single point with Bader charges (7 atoms, 810 k-points): 25 s on 4 vCPUs (Intel Xeon)."]}}